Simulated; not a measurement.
{"property": "capture of carriers at a defect's level", "host": "α-Al₂O₃", "formula": "Al2O3", "space_group": "R-3c", "defect": "La on a site of Al next to Zn on a site of Al", "symbol": "La_Al–Zn_Al", "level": "(+1/0)", "series": ["Capture at the levels of La_Al–Zn_Al in α-Al₂O₃", "Capture at the (+1/0) level of La_Al in α-Al₂O₃, alone and with a neighbouring defect", "Capture at the (+1/0) level of Zn_Al in α-Al₂O₃, alone and with a neighbouring defect"], "method": "Every value is calculated by DFT, and not measured, in our plane-wave PAW DFT code. Each is under its method's name: the screened hybrid HSE06; DD-r²SCAN, which is r²SCAN with a share of 1/ε∞ = 0.322 of unscreened exact exchange; the middle-range hybrid HISS; or plain r²SCAN, whose gap is too narrow. The cell has 190 sites, on r²SCAN's lattice, with one mean-value k-point and smooth cutoffs centred on 510 eV (HSE06 and HISS) and 540 eV (DD-r²SCAN and r²SCAN). Each charge's start came from a search of many sites, shapes and spins in r²SCAN and HSE06, on an earlier build. HSE06 relaxed those starts. To find two states that a downhill path joins, one charge's structure is then given the other charge and relaxed. Each method relaxed both states at those spins, and followed each along the line through the minima, with closed shells kept unpolarised. Lower electronic states were searched for at both minima's structures, and not at the other points. The points take a looser SCF tolerance than the default, which moved a test's energy by under 0.2 meV. Where the carrier leaves its orbital on the defect, the difference of the two curves is extended as a straight line. Levels have Kumagai and Oba's correction (Phys. Rev. B 89, 195205), and count from that method's own band edges. The ions beyond the cell are added, as a second vibration that a point charge displaces, to the relaxation energies, Huang–Rhys factors, light, barriers and cross-sections. Cross-sections follow Alkauskas, Yan and Van de Walle (Phys. Rev. B 90, 075202), on each method's anharmonic curves. All take HSE06's electron–phonon coupling with the bands within 26 meV of the edge, uncorrected for the cell's charge, and a point charge's Sommerfeld factor at HSE06's harmonic mean mass. That analysis is by our own code. There is no spin–orbit coupling, dispersion term, vibrational entropy or narrowing of the gap by vibrations.", "lab_check": {"result": "This kind missed most of the marks that were set before it was compared with measurements. Only its levels passed. The figures are HSE06's, mostly for Si, Ge and GaN, and no gate oxide or silicon nitride was checked.", "levels": "Passed in HSE06 and DD-r²SCAN, and missed in the other two. 55 of 57 were found, and missed by 0.13 eV on average (10% of the gap), and by up to 0.67. DD-r²SCAN's missed by 0.13, HISS's by 0.18 and r²SCAN's by 0.28. Differences within a host missed by 0.14 eV, which is 90% of their mean size, though those over 0.2 eV had the right sign in 93% of pairs. The only three in oxides (Ga₂O₃ and ZnO) were all about 0.4 eV too shallow (34 to 71% of their depth). HSE06's gaps of GaN and AlN are 8% too narrow, and the other hybrids' 5 to 16% too wide. Oxides' gaps may be further off.", "relaxation_energies": "Missed. 20 were too large by 0.17 eV on average (53% of the measured mean), as an offset and not a factor, and the other hybrids' were larger still. In GaN about 0.07 eV of that comes from how the measured ones are defined. Changes within a host were good to 28%, and those over 0.1 eV had the right sign in 96% of pairs. Ten phonon energies were 37% too low, largely as they leave out the ions beyond the cell.", "light": "Missed. All 16 energies were too low, by 0.45 eV on average (17%; DD-r²SCAN's missed by 12% and HISS's by 11%) and by up to 1.3 in ZnO, though changes over 0.2 eV within a host all had the right sign. Ten widths in GaN were within 11% on average, but their order was unreliable.", "cross_sections": "Missed badly. 30 of 44 got a value. The 16 that release under three times their relaxation energy were off by a median factor of 10, and by up to 10⁵. The other 14 were off by a median factor of about 6,000, and by up to 10¹⁰ or more, nearly all too low, as were all 7 at attractive centres.", "barriers": "Missed. The cross-sections' own had a value for only 11, which missed by 0.02 eV on average, or as much as their size. Of the 16 classical barriers on the curves, 8 were under 0.1 eV, and the rest were 0.12 to 2.3 eV. So a high barrier or a small cross-section here doesn't show that the real capture is slow."}, "known_error": "A random sample, of 69 levels of 25 defects, was repeated in HSE06 in a cell about twice as large, at one k-point. In gaps over 2 eV the levels moved by 0.3% of the gap on average, the relaxation energies by 1.5% of their mean and the barriers by 5% of theirs. In narrower gaps those were 1.3%, 7% and 27%, the last mostly in a few cases. Cross-sections typically moved under twofold, but at worst by over 10⁵ (in Ge). By the later, fuller set of those repeats, about one in nine distances between the minima, and one in seven Huang–Rhys factors, moved by 10% or more. Searching 26 crossings in all coordinates changed their barriers by about 20% of their mean, and lowered 5 by over 0.1 eV. In a small cell, VASP's HSE06 repeated 172 sums of the two relaxation energies to 0.3% of their mean in the wider gaps, and to 0.5% in the narrower. In one more it ended in another electronic state, and was 55% higher. A barrier that rests on an extended curve is rough. Searching 61 defects again, with three times the random moves, found a lower state at 7 of their 183 stable charges (4%).", "definitions": "Q is the mass-weighted distance along the straight line from the higher charge's minimum (x = 0) to the lower's (x = 1). A charge's relaxation energy is its energy at the other's structure above its own minimum. Its phonon energy is from the cell's curvature along Q about that minimum, and its Huang–Rhys factor counts the phonons in its relaxation. A barrier on the curves is the least classical energy at which the two states meet, with the carrier at its band's edge. Tunnelling or a crossing off the line can make a real activation energy far lower, and a repulsive centre's field adds to it. Marcus's is (released − λ)²/4λ, for the mean relaxation energy λ, where the two are within twofold. A capture is inverted if it releases more than the final charge's relaxation energy. Light's energies are vertical ones, between the level and that band's edge. They're given where they lie in the gap and both charges keep the carrier on the defect, and don't show that it glows. A width is at half height, for a Gaussian. It takes one vibration along the line for all those in the cell, and so is narrower than they would give wherever soft and stiff ones both take part. A cross-section is for direct capture by many phonons alone, into one final structure, and is the coefficient over √(3kT/m), with the density-of-states mass. It leaves out capture through excited or hydrogen-like states, other vibrations, Auger capture and light, so a real one can be far larger. The carrier is taken to be in its band, though many oxides trap holes by themselves. A host's atom between the sites, with an empty site beside it, has sometimes just swung aside by about 1 Å, with its bonds whole. A small v is a vacancy.", "notes_with_values_in_HSE06_unless_they_name_another_method": ["Some of these results are doubtful; see the notes after them."], "band_gap_eV": {"HSE06": 8.11, "DD-r²SCAN": 10.15, "HISS": 9.45, "r²SCAN": 7.15}, "level_above_valence_band_eV": {"HSE06": 0.7, "DD-r²SCAN": 1.69, "HISS": 1.14, "r²SCAN": 0.21}, "distance_between_the_minima_u½Å": {"HSE06": 1.97, "DD-r²SCAN": 2.27, "HISS": 2.23, "r²SCAN": 1.09}, "longest_move_of_an_atom_Å": {"HSE06": 0.18, "DD-r²SCAN": 0.21, "HISS": 0.21, "r²SCAN": 0.09}, "part_of_each_relaxation_energy_from_ions_beyond_the_cell_eV": 0.39, "states": [{"charge": 1, "net_spin_μB": 2, "structure_in_HSE06": "One Zn lies 0.31 Å from a 6-fold site of Al, with 6 O at 1.88 to 2.42 Å. One La lies 0.57 Å from a 6-fold site of Al, with 10 O at 2.15 to 2.96 Å. Those two atoms are 3.28 Å apart.", "relaxation_is_a_rough_one_from_an_extended_curve_in": "r²SCAN", "relaxation_energy_eV": {"HSE06": 0.9, "DD-r²SCAN": 1.31, "HISS": 1.25, "r²SCAN": 0.54}, "phonon_energy_meV": {"HSE06": 44, "DD-r²SCAN": 46, "HISS": 46, "r²SCAN": 33}, "Huang_Rhys_factor": {"HSE06": 15.0, "DD-r²SCAN": 23.0, "HISS": 22.0, "r²SCAN": 8.1}}, {"charge": 0, "net_spin_μB": 1, "structure_in_HSE06": "One Zn lies 0.32 Å from a 6-fold site of Al, with 6 O at 1.88 to 2.43 Å. One La lies 0.59 Å from a 6-fold site of Al, with 10 O at 2.14 to 3.00 Å. Those two atoms are 3.27 Å apart.", "relaxation_energy_eV": {"HSE06": 1.59, "DD-r²SCAN": 1.93, "HISS": 1.92, "r²SCAN": 0.64}, "phonon_energy_meV": {"HSE06": 54, "DD-r²SCAN": 54, "HISS": 54, "r²SCAN": 42}, "Huang_Rhys_factor": {"HSE06": 26.0, "DD-r²SCAN": 32.0, "HISS": 32.0, "r²SCAN": 9.5}}], "electron_capture": {"reaction": "La_Al–Zn_Al(+1) + e⁻ → La_Al–Zn_Al(0)", "centre": "attractive", "energy_released_eV": {"HSE06": 7.42, "DD-r²SCAN": 8.46, "HISS": 8.3, "r²SCAN": 6.94}, "barrier_rests_on_an_extended_curve_in": "HSE06, DD-r²SCAN, HISS and r²SCAN", "barrier_on_the_curves_eV": {"HSE06": "over 2.5", "DD-r²SCAN": "over 2.5", "HISS": "over 2.5", "r²SCAN": "over 2.5"}, "Marcus's_barrier_eV": {"HSE06": "over 2.5", "DD-r²SCAN": "over 2.5", "HISS": "over 2.5", "r²SCAN": "over 2.5"}, "emitted_light_eV": {"HSE06": 5.83, "DD-r²SCAN": 6.53, "HISS": 6.38, "r²SCAN": 6.3}, "its_width_at_0_K_eV": {"HSE06": 0.69, "DD-r²SCAN": 0.8, "HISS": 0.81, "r²SCAN": 0.55}, "absorbed_light_that_frees_the_carrier_eV": {"DD-r²SCAN": 9.77}, "doubts_on_the_cross_section": "In HSE06 the capture releases over three times its relaxation energy, where one vibration gives far too little, and other routes usually take over. An attractive centre often captures much faster through its hydrogen-like states.", "direct_multiphonon_cross_section_at_300_K_cm²": {"HSE06": "under 1e-24", "DD-r²SCAN": "under 1e-24", "HISS": "under 1e-24", "r²SCAN": "under 1e-24"}, "in_HSE06": {"coupling_eV_per_u½Å": 0.014, "coupling_taken_at": "La_Al–Zn_Al(+1)", "Sommerfeld_factor_at_300_K": 10.0}}, "hole_capture": {"reaction": "La_Al–Zn_Al(0) + h⁺ → La_Al–Zn_Al(+1)", "centre": "neutral", "energy_released_eV": {"HSE06": 0.7, "DD-r²SCAN": 1.69, "HISS": 1.14, "r²SCAN": 0.21}, "barrier_rests_on_an_extended_curve_in": "HSE06, DD-r²SCAN, HISS and r²SCAN", "barrier_on_the_curves_eV": {"HSE06": 0.04, "DD-r²SCAN": 0.01, "HISS": 0.02, "r²SCAN": 0.05}, "Marcus's_barrier_eV": {"HSE06": 0.06, "DD-r²SCAN": 0.0, "HISS": 0.03, "r²SCAN": 0.06}, "emitted_light_eV": {"DD-r²SCAN": 0.38}, "absorbed_light_that_frees_the_carrier_eV": {"HSE06": 2.28, "DD-r²SCAN": 3.62, "HISS": 3.06, "r²SCAN": 0.86}, "doubts_on_the_cross_section": "With the coupling at La_Al–Zn_Al(0) instead, HSE06 gives 2.7e-17 cm², though that coupling may be another orbital's.", "direct_multiphonon_cross_section_at_300_K_cm²": {"HSE06": 1.7e-15, "DD-r²SCAN": 4.1e-15, "HISS": 2.7e-15, "r²SCAN": 4.3e-16}, "its_range_among_the_hybrids_in_decades": 0.4, "in_HSE06": {"coupling_eV_per_u½Å": 0.019, "coupling_taken_at": "La_Al–Zn_Al(+1)", "Sommerfeld_factor_at_300_K": 1.0, "coefficient_at_300_K_cm³_per_s": 1.4e-08, "cross_section_cm²": {"150 K": 2.4e-15, "450 K": 1.4e-15}, "its_activation_energy_near_300_K_eV": -0.01}}, "agreement_between_methods": {"the_level_lies": {"in the gap's lower half": "HSE06, DD-r²SCAN, HISS and r²SCAN"}, "the_lower_barrier_on_the_curves_is": {"the hole's": "HSE06, DD-r²SCAN, HISS and r²SCAN"}, "the_electron's_capture_is": {"inverted": "HSE06, DD-r²SCAN, HISS and r²SCAN"}, "the_hole's_capture_is": {"not inverted": "HSE06, HISS and r²SCAN", "inverted": "DD-r²SCAN"}, "range_of_λ_among_the_hybrids_as_percent_of_its_mean": 25}, "atoms_in_HSE06": {"orbital_that_takes_the_carrier": "By Löwdin's projections at x = 0.5 and one k-point, which can make like atoms differ, it has 36% on O12 (mostly p), 30% on O6 (mostly p) and 6% on La1 (mostly d), and 10% on the half of the atoms that is furthest from the defect.", "bonds_and_near_distances_that_change_most_Å_from_+1_to_0": ["O12–Al1 2.239 → 1.992", "O6–O12 2.11 → 2.31", "O12–Al3 1.938 → 1.801", "Al1–O10 1.813 → 1.920", "Al2–O13 1.889 → 1.981", "O6–La1 2.233 → 2.143", "O11–La1 3.138 → 3.059"], "columns": "atom | place at x = 0, in Å from the defect's middle | move to x = 1, in Å | moments at x = 0 and 1, in μB | Bader charges likewise", "nearest_atoms": ["Zn1 | -0.02 1.33 0.96 | 0.00 0.01 0.01 | 0.01 0.01 | 1.37 1.37", "La1 | 0.02 -1.33 -0.96 | -0.07 0.02 0.01 | 0.06 0.04 | 2.14 2.12", "O1 | 0.77 2.94 1.52 | 0.01 0.01 0.00 | 0.00 0.00 | -1.62 -1.62", "O2 | 0.99 -0.26 1.41 | -0.01 0.03 0.03 | 0.01 0.00 | -1.62 -1.62", "O3 | -1.85 1.22 1.58 | 0.00 0.00 0.01 | 0.00 0.00 | -1.64 -1.64", "O4 | -1.02 0.59 -0.69 | -0.02 0.05 0.01 | 0.28 0.32 | -1.34 -1.31", "O5 | -1.13 -3.13 -0.66 | -0.01 -0.03 0.00 | 0.00 0.00 | -1.62 -1.63", "O6 | 2.20 -1.65 -0.62 | -0.15 0.10 -0.04 | 0.32 0.01 | -1.39 -1.62", "O7 | 1.49 1.24 -0.77 | -0.01 0.03 0.00 | 0.00 0.00 | -1.67 -1.67", "O8 | -0.78 2.74 -0.86 | 0.00 0.01 0.00 | 0.56 0.52 | -1.21 -1.24", "O9 | -1.54 -1.45 -2.88 | -0.02 -0.01 -0.02 | 0.01 0.00 | -1.66 -1.67", "O10 | 0.66 -2.90 1.42 | 0.04 0.00 -0.02 | 0.00 0.00 | -1.72 -1.71", "O11 | -3.10 -1.52 -0.68 | 0.01 0.00 0.00 | 0.00 0.00 | -1.71 -1.71", "Al1 | 2.36 -2.85 0.79 | 0.10 0.04 -0.14 | 0.01 0.00 | 2.58 2.59", "O12 | 3.93 -2.83 -0.81 | -0.01 -0.06 0.10 | 0.51 0.00 | -1.26 -1.72", "Al2 | 4.79 -1.36 -1.59 | -0.04 -0.09 0.07 | 0.01 0.00 | 2.59 2.59", "Al3 | 4.78 -4.24 0.22 | 0.00 0.02 -0.06 | 0.01 0.00 | 2.59 2.59", "O13 | 5.48 -0.15 -2.86 | 0.00 -0.03 0.01 | 0.00 0.00 | -1.73 -1.72"]}, "curves_in_HSE06": {"columns": "x | Q in u½Å | the cell's energy in eV above its own minimum, of La_Al–Zn_Al(+1) | of La_Al–Zn_Al(0). Brackets mark a point that the curve leaves out, as one charge's electrons are changing their state there or before it, and a dash one that wasn't obtained.", "points": ["-1.61 | -3.17 | 2.603 | –", "-1.19 | -2.35 | 1.405 | –", "-0.79 | -1.56 | 0.609 | –", "-0.41 | -0.81 | 0.160 | (1.765)", "0.00 | 0.00 | 0.000 | 1.192", "0.25 | 0.49 | 0.054 | 0.712", "0.50 | 0.99 | 0.198 | 0.325", "0.75 | 1.48 | 0.380 | 0.083", "1.00 | 1.97 | (0.507) | 0.000", "1.33 | 2.62 | (0.687) | 0.150", "1.65 | 3.26 | – | 0.613", "1.97 | 3.89 | – | 1.415", "2.29 | 4.53 | – | 2.618"]}, "host_crystal": {"primitive_cell_Å": ["-4.7596 0.0000 0.0000", "2.3798 -4.1219 0.0000", "-2.3798 1.3740 4.3321"], "supercell_matrix": [[-2, -3, -1], [0, 2, -1], [3, 0, -1]], "nearest_image_Å": 12.7, "means_over_directions_in_r²SCAN": {"optical_permittivity": 3.1, "static_permittivity": 10.1, "mean_longitudinal_optical_phonon_meV": 108}, "masses_of_one_band_and_valley_in_HSE06": {"electron": {"density_of_states": 0.38, "harmonic_mean": 0.38}, "hole": {"density_of_states": 2.1, "harmonic_mean": 0.9}}}, "notes_on_the_results": {"notes_with_values_in_HSE06_unless_they_name_another_method": ["The search for starts, in HSE06 or r²SCAN, met a state well under its own lowest La_Al–Zn_Al(+1), at this charge or another, in which the host had rearranged further or another defect had formed. That state wasn't taken as a start.", "In the search for starts La_Al–Zn_Al(+1) had another spin within 0.1 eV, so its spin is undecided.", "In HSE06, DD-r²SCAN and HISS the carrier changes its orbital on the defect between the minima. The curves keep to one orbital, so barriers beyond that change are less sure."]}, "run_times": ["HSE06 relaxation and search for lower electronic states in our DFT code, 3 runs (190 atoms): 26 to 32 s each on one H100.", "HSE06 in our DFT code: both charges' relaxations, the points of both curves, and the searches for lower electronic states (190 atoms): 186 s on one H100.", "HSE06 relaxation of the perfect supercell, and band edges in the primitive cell, in our DFT code (190 atoms): 22 s on one H200.", "HSE06 electron–phonon couplings with the band edges in our DFT code (190 atoms): 136 s on one H100.", "DD-r²SCAN in our DFT code: both charges' relaxations, the points of both curves, and the searches for lower electronic states (190 atoms): 347 s on one H100.", "DD-r²SCAN relaxation of the perfect supercell, and band edges in the primitive cell, in our DFT code (190 atoms): 14 s on one H200.", "HISS in our DFT code: both charges' relaxations, the points of both curves, and the searches for lower electronic states (190 atoms): 265 s on one H100.", "HISS relaxation of the perfect supercell, and band edges in the primitive cell, in our DFT code (190 atoms): 28 s on one H200.", "r²SCAN in our DFT code: both charges' relaxations, the points of both curves, and the searches for lower electronic states (190 atoms): 1,002 s on 32 vCPUs (AMD EPYC 9755).", "r²SCAN relaxation of the perfect supercell, and band edges in the primitive cell, in our DFT code (190 atoms): 12 s on 32 vCPUs (AMD EPYC)."]}